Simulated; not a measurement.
{"formula": "NbPt14Zn", "space_group": "P4/mmm", "property": "electric field gradients and quadrupole couplings", "method": {"name": "r²SCAN", "program": "our DFT code", "known_error": "In our tests on 74 crystals, 83 quadrupole couplings of various elements lay typically 10% from the measured ones, and within 25% four times in five, though small ones can be far off."}, "notes": ["The gradients are for atoms at rest. Vzz is the tensor's principal value of largest size. A coupling is the size of eQVzz/h, for the isotope's tabulated quadrupole moment Q (Stone, IAEA, INDC(NDS)-0833, 2021). A site's number counts its element's sites in the structure's order. The gradients are calculated with harder PAW data than usual, which can change the gradients at elements other than Pt by about a tenth.", "Spin–orbit coupling is left out, which can move the gradients at and beside Pt. In our tests it moved some heavy elements' by next to nothing, and Bi's in Bi₂Se₃ by over half."], "caution": "Some of these results are doubtful; see the notes after them.", "structure": {"cell": {"a": 5.55, "c": 7.928}, "sites": [["Nb", "1a", 0, 0, 0], ["Pt", "1b", 0, 0, 0.5], ["Pt", "1d", 0.5, 0.5, 0.5], ["Pt", "2e", 0, 0.5, 0.5], ["Pt", "2f", 0, 0.5, 0], ["Pt", "8r", 0.25, 0.25, 0.2434], ["Zn", "1c", 0.5, 0.5, 0]], "relaxed_in": "r²SCAN", "starting_structure": "a calculated one from the Alexandria database"}, "values": {"sites": {"Nb": {"Vzz_1e21_V_per_m2": -2.34, "asymmetry": 0.0, "isotope": "93Nb", "quadrupole_coupling_size_MHz": 18.1, "highest_NQR_line_MHz": 3.02}, "Zn": {"Vzz_1e21_V_per_m2": -1.12, "asymmetry": 0.0, "isotope": "67Zn", "quadrupole_coupling_size_MHz": 3.29, "highest_NQR_line_MHz": 0.987}}}, "ground_state": {"method": "r²SCAN", "program": "our DFT code", "energy_above_hull_meV_per_atom": 41, "magnetic_order": "none"}, "notes_on_the_results": {"notes": ["At Pt1, a coarser mesh of k-points changes the gradient by 16%.", "At Pt2, a coarser mesh of k-points changes the gradient by 9%.", "At Pt3, a coarser mesh of k-points changes the gradient by 16%.", "At Pt5, a coarser mesh of k-points changes the gradient by 5%.", "By Löwdin's projections, Pt2's d orbitals hold 9.04 electrons, and dxy + dx²−y² − (dxz + dyz)/2 − dz² is −0.14, with z along the axis of Vzz; Pt4's d orbitals hold 8.96 electrons, and dxy + dx²−y² − (dxz + dyz)/2 − dz² is +0.06, with z along the axis of Vzz; Pt5's d orbitals hold 8.97 electrons, and dxy + dx²−y² − (dxz + dyz)/2 − dz² is +0.04, with z along the axis of Vzz. These counts move charge from anions to cations, so they compare only between sites with like neighbours, and to about 0.03 electron. A positive imbalance makes Vzz more positive, but uneven p orbitals, which aren't counted, often outweigh it.", "The gradient at Pt1, Pt2, Pt3, Pt4 and Pt5 is what is left of large parts that cancel. In our repeats of gradients over 0.3 × 10²¹ V/m² that passed our other checks, our DFT code's and VASP's sizes differed by over a quarter at 3 of 36 sites of Pd and 12 of 55 of Pt.", "At Nb and Zn, a coarser mesh of k-points may change the gradient by up to a quarter, or by 0.04 × 10²¹ V/m² where it is small.", "Where the asymmetry is near 1, Vzz's sign and axis say little."]}, "run_times": {"this_property": ["Our DFT code, r²SCAN single point with electric field gradients (16 atoms, 768 k-points, 800 eV cutoff): 72 s on 16 vCPUs (Intel Xeon).", "Our DFT code, r²SCAN single point with electric field gradients (16 atoms, 392 k-points, 800 eV cutoff): 2.6 min on 4 vCPUs (Intel Xeon).", "Our DFT code, r²SCAN single point (16 atoms, 864 k-points): 28 s on 16 vCPUs (Intel Xeon).", "Together these used 37 vCPU-minutes."]}}